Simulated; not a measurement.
{"formula": "BaPdCr2O8", "space_group": "P-3", "property": "relaxed structure and formation energy", "method": {"name": "r²SCAN", "program": "dft", "known_error": "On oxides and halides in our tests, it missed measured formation enthalpies by 0.07 eV per atom and volumes by 1% on average. Its competing phases and elements may have used one too. Put on one zero, their energies agreed within 0.13 meV per atom in nine of ten, but about one magnetic run in fifty ended in another state."}, "notes": ["A learned potential took the relaxation's first steps, and DFT finished it. No distortion of lower symmetry was looked for, except any that an order of spins or orbitals brings, so the crystal may be unstable against one.", "The hull is built from a list of measured and predicted phases of these elements, in the same method. Most of those were relaxed by a learned potential and then loosely by DFT, which in a few left the potential's cell as it was.", "In our tests the cohesive energies of 22 transition metals missed by 0.4 eV per atom on average, and a compound carries its elements' errors in proportion.", "A label such as O1 counts that element's sites, in the structure's order.", "Our list of phases has no other structure of this formula, so none was compared.", "r²SCAN can choose the wrong magnetic order, or give one to a crystal that really has none."], "caution": "Some of these results are doubtful; see the notes after them.", "values": {"formation_energy_eV_per_atom": -1.917, "energy_above_hull_meV_per_atom": 40, "cohesive_energy_eV_per_atom": 4.9, "band_gap_eV": 1.08, "gap_is_direct": false, "least_direct_gap_eV": 1.7, "density_g_per_cm3": 4.42, "volume_Å3_per_atom": 14.88, "magnetic_order": "ferromagnetic", "kind_of_order_is_decided_in_this_method": false, "net_moment_μB_per_formula_unit": 2.0, "dimensions_of_bonding": 3, "is_polar": false, "nearest_neighbours_Å": {"Cr–O": 1.63, "Pd–O": 2.13, "Ba–O": 2.89}, "neighbours": {"Ba": "12 O (6 at 2.89 and 6 at 3.04 Å) [BaO₁₂ cuboctahedron]", "Pd": "6 O at 2.13 Å [PdO₆ octahedron, angles 83 to 97°]", "Cr": "4 O (1 at 1.63 and 3 at 1.65 Å) [CrO₄ tetrahedron]", "O1": "1 Cr at 1.63 Å and 3 Ba at 3.04 Å", "O2": "1 Cr at 1.65 Å, 1 Pd at 2.13 Å (Cr–O–Pd 140°) and 1 Ba at 2.89 Å"}, "shortest_distances_of_other_pairs_Å": {"Pd–Cr": 3.55, "Ba–Cr": 3.57, "Ba–Pd": 3.74}, "lowest_mixture_of_other_formulas": [{"formula": "BaCrO4", "space_group": "Pnma", "share_of_atoms": 0.5, "formation_energy_eV_per_atom": -2.583, "structure_is_from": "the Materials Project"}, {"formula": "Cr5O12", "space_group": "Pbcn", "share_of_atoms": 0.283, "formation_energy_eV_per_atom": -1.969, "structure_is_from": "the Materials Project"}, {"formula": "Pd2O3", "space_group": "Cmmm", "share_of_atoms": 0.167, "formation_energy_eV_per_atom": -0.51, "structure_is_from": "OQMD"}, {"formula": "PdO2", "space_group": "Pnnm", "share_of_atoms": 0.05, "formation_energy_eV_per_atom": -0.449, "structure_is_by_analogy": true}], "energy_above_that_mixture_meV_per_atom": 40}, "structure": {"cell": {"a": 5.247, "c": 7.489}, "sites": [["Ba", "1a", 0, 0, 0], ["Pd", "1b", 0, 0, 0.5], ["Cr", "2d", "1/3", "2/3", 0.2526], ["O", "2d", "1/3", "2/3", 0.0343], ["O", "6g", 0.0697, 0.3399, 0.3181]], "relaxed_in": "r²SCAN", "before_relaxation": {"source": "a calculated one from the Alexandria database", "space_group": "P-3", "cell": {"a": 5.367, "c": 7.577}, "sites": [["Ba", "1a", 0, 0, 0], ["Pd", "1b", 0, 0, 0.5], ["Cr", "2d", "1/3", "2/3", 0.2537], ["O", "2d", "1/3", "2/3", 0.0345], ["O", "6g", 0.0793, 0.3369, 0.319]]}}, "notes_on_the_results": {"notes": ["Another state ties with parallel spins, which are shown by convention.", "Through its 12 O, Ba shares faces with 2 Pd, and edges with 6 Ba and 6 Cr. Through its 6 O, Pd shares faces with 2 Ba, and corners with 6 Cr. Through its 4 O, Cr shares edges with 3 Ba, and corners with 3 Pd.", "The formation energy is relative to bcc Ba, fcc Pd (ferromagnetic in r²SCAN, unlike the real metal; the moments lower that metal by about 10 meV per Pd atom), antiferromagnetic bcc Cr and O₂ molecules.", "The magnetic order is undecided, since the lowest states are too close to rank with confidence.", "The gap depends on the order: in r²SCAN and on the same k-points, another state, with opposed spins and no net moment, has a gap that is 0.06 eV wider.", "The band gap runs from the top of the valence bands at L in the majority spin to the bottom of the conduction bands at a point near k = (0.35, −0.14, 0.26) in the other. The least direct gap within one spin lies at L. Here k is in the reciprocal axes of the conventional cell.", "Without a U, the gap in r²SCAN of a compound with moments on an open d shell can be several times too narrow."]}, "run_times": {"relaxation_and_ground_state": ["The learned potential PET-OMat, first guess at the structure, which DFT may not use (12 atoms): 8 s on 4 vCPUs (Intel Xeon).", "r²SCAN single point, 6 runs: from 6 s (12 atoms, 48 k-points, light settings) to 11 s (12 atoms, 96 k-points, spin-polarised, light settings) on 4 vCPUs (AMD EPYC), summing to 55 s.", "r²SCAN single point, 5 runs (spin-polarised): from 8 s (24 atoms, 24 k-points, light settings) to 21 s (48 atoms, 24 k-points, light settings) on 16 vCPUs (AMD EPYC), summing to 62 s.", "r²SCAN relaxation (12 atoms, 48 k-points, spin-polarised, 8 steps): 11 s on 16 vCPUs (AMD EPYC).", "r²SCAN single point with band energies, 3 runs (12 atoms, 192 k-points, spin-polarised): from 11 s (bands at 53 k-points) to 13 s (bands at 70 k-points) on 16 vCPUs (AMD EPYC), summing to 35 s.", "Together these used 33 vCPU-minutes."]}}